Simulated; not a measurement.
{"formula": "InAlTe3", "space_group": "Cc", "property": "point defect", "of": {"defect": "Te on In's site"}, "method": {"name": "r²SCAN+rVV10 supercell at one k-point, searched from several starting structures in PBEsol, corrected for its size, and set against HSE06's band edges", "program": "VASP 6.6.1, with our DFT code for the band edges and the permittivity, and pydefect 0.10.1 for the correction", "known_error": "This sort of defect wasn't checked systematically, but donors' levels deeper than 0.1 eV were 0.4 eV from measured ones on average, and anion vacancies' 0.6 eV, and localised holes were up to 0.8 eV too deep; formation energies were 0.5 eV off for Schottky and Frenkel pairs, nearly all in halides, and a like calculation of neutral oxygen vacancies was 0.8 eV off."}, "notes": ["Charges from +3 to −3 were calculated, in a supercell of 50 atoms whose images lie 11.8 Å apart. There, at one mean-value k-point, away from Γ, VASP relaxed 30 defect structures with PBEsol, and then, with r²SCAN+rVV10, the best at each charge that the defect held. A relaxation stops, often at its first step in the second functional, once it is predicted to gain under 4 meV more in the first or 8 meV in the second, and that gain is counted. One that runs out of steps may have up to 50 meV left. The size correction (after Kumagai and Oba) uses a static permittivity of 10.4 to 13.3 by axis.", "The remaining notes are on the crystal's structure and ground state.", "The gap in r²SCAN+rVV10 is typically 20 to 30% too narrow, by our tests.", "With spin–orbit coupling a gap in r²SCAN+rVV10 is usually too narrow, so it needn't be nearer the real one than the gap without."], "caution": "Some of these results are doubtful; see the notes after them.", "structure": {"cell": {"a": 7.405, "b": 13.027, "c": 7.349, "beta": 106.73}, "sites": [["In", "4a", 0, 0.2481, 0], ["Al", "4a", 0.0296, 0.4167, 0.5079], ["Te", "4a", 0.3629, 0.0712, 0.6335], ["Te", "4a", 0.3873, 0.4259, 0.6466], ["Te", "4a", 0.4001, 0.2603, 0.0996]], "relaxed_in": "r²SCAN+rVV10", "starting_structure": "a calculated one, made by putting other elements into a structure from the Materials Project or the Crystallography Open Database and relaxing it with the learned potential PET-OMat"}, "values": {"host_band_gap_eV": 1.6, "stable_charges": [1, 0, -1, -2, -3], "further_charges_may_be_stable": true, "transition_levels": [{"charges": "+1/0", "above_valence_band_eV": null, "below_conduction_band_eV": null}, {"charges": "0/-1", "above_valence_band_eV": 0.63, "below_conduction_band_eV": 0.98, "kind": "hole localised at the defect"}, {"charges": "-1/-2", "above_valence_band_eV": 1.36, "below_conduction_band_eV": 0.25}, {"charges": "-2/-3", "above_valence_band_eV": 1.4, "below_conduction_band_eV": 0.2}], "formation_energy_with_fermi_level_at_valence_band_top_eV": {"+1": 0.86, "0": 1.15, "-1": 1.78, "-2": 3.13, "-3": 4.54}, "formation_energy_with_fermi_level_in_mid_gap_eV": 0.97, "growth_for_these_energies": {"favours_the_defect": "most", "chemical_potentials_from_elements_at_0_K_eV": {"Te": -0.02, "In": -1.02}, "in_equilibrium_with": ["solid In₂Te₃ from our own calculations", "solid Al₂Te₅ from the Materials Project"]}, "opposite_growth": {"chemical_potentials_from_elements_at_0_K_eV": {"Te": -0.36, "In": -0.52}, "in_equilibrium_with": ["solid Al₂Te₃ from the Materials Project", "solid InTe (structure by analogy)"], "adds_to_formation_energy_eV": 0.83}, "unpaired_electrons": {"+1": 0, "0": 1, "-1": 0, "-2": 1, "-3": 0}, "capture_of_a_carrier": {"charge_before": 0, "captures": "electron", "zero_phonon_line_eV": 0.98, "relaxation_energy_eV": 0.35, "mean_phonon_energy_meV": 18, "huang_rhys_factor": 19.5, "classical_barrier_to_nonradiative_capture_eV": 0.28, "emission_peak_if_radiative_eV": 0.63, "emission_width_at_300_K_eV": 0.32}}, "ground_state": {"method": "r²SCAN+rVV10", "program": "our DFT code", "energy_above_hull_meV_per_atom": 0, "magnetic_order": "none"}, "notes_on_the_results": {"notes": ["Aligned by the mean electrostatic potential, HSE06's valence-band top lies 0.24 eV below r²SCAN+rVV10's, and its conduction-band bottom 0.17 eV above r²SCAN+rVV10's, whose gap is 1.20 eV with the supercell's settings. These values leave out spin–orbit coupling, which narrows the ground state's gap by 0.14 eV. Unless it is said below, a deep level stays put while those edges move, so its depth changes by that edge's shift.", "The level (+1/0) isn't settled, since if the localised hole comes out too deep, it comes out too near the valence band. The crossing (+1/−1) doesn't depend on that, and lies 0.46 eV above the valence-band top. At the level (0/−1) the hole is localised on a pair of Te that were 3.79 Å apart. Its energy is taken from the orbital that it empties, in the distorted cell with that orbital filled, since r²SCAN would spread it out, and moves with the valence-band top from r²SCAN to HSE06.", "At a charge of +3, it has 3 Te at 2.84 to 3.14 Å, where In had 4 Te at 2.74 to 2.85 Å (of which 1 Te is now 3.61 Å away), and 2 Te atoms have moved 0.7 Å off their sites, and two Te have formed a bond of 2.83 Å. At a charge of +1, it has 4 Te at 2.85 to 3.22 Å, where In had 4 Te at 2.74 to 2.85 Å, and lies 0.3 Å off the site, and two Te have formed a bond of 3.18 Å. At a charge of −1, it has 3 Te at 2.78 to 3.14 Å, where In had 4 Te at 2.74 to 2.85 Å (of which 1 Te is now 3.79 Å away), and lies 0.9 Å off the site. At a charge of −2, with one unpaired electron and 76% of the atoms' spin on three Te, it has 3 Te at 2.79 to 3.39 Å and 1 Al at 2.90 Å, where In had 4 Te at 2.74 to 2.85 Å (of which 1 Te is now 3.89 Å away), and lies 1.3 Å off the site, and one Te atom has moved 0.9 Å away from the defect's site, and two Te have formed a bond of 3.25 Å. At a charge of −3, it has 1 Al at 2.76 Å and 3 Te at 2.83 to 3.36 Å, where In had 4 Te at 2.74 to 2.85 Å (of which 2 Te are now 3.75 to 3.92 Å away), and lies 1.5 Å off the site, and one Te atom has moved 1.0 Å away from the defect's site, and two Te have formed a bond of 3.19 Å. At a charge of 0 the defect has the localised hole. It is shared by two Te, which close from 3.79 to 3.45 Å and hold 39% and 35% of its orbital.", "At a charge of 0 the defect can capture an electron from the conduction-band bottom, which frees 0.98 eV. The atoms then move, by 6.0 amu^½ Å in mass-weighted distance, and give 0.35 eV to phonons, so the emission peaks at 0.63 eV. Of that relaxation, 0.06 eV is the correction for the cell's size, mostly for the ions' polarisation beyond it. The motion and its forces are only those within the cell. By the forces that set off that motion, the phonons' mean energy is 18 meV, and so the Huang–Rhys factor is 19. That makes the band 0.19 eV wide at half its height in the cold, and 0.32 eV at 300 K. The two states' parabolas cross 0.28 eV up, which is the classical barrier to capture without light. Any error in HSE06's gap passes into these energies. Stiff modes rule the phonons' mean energy, so the Huang–Rhys factor is a lower bound. In our tests in GaN, this method's emission peaks were 0.15 to 0.9 eV too low.", "That near the conduction-band bottom, and at so high a charge, (−1/−2) and (−2/−3) may not lie in the gap at all, given the error of the correction for the cell's size.", "The energy at a charge of +3 turns on whether one of its orbitals shifts with a band edge from r²SCAN to HSE06, so neither that nor its levels are settled. The charge +2 misses being stable by 0.18 eV. But its hole is taken to move with the valence-band top from r²SCAN to HSE06, which adds 0.24 eV, while those at +3 aren't, in much the same structure. So it may be stable, and its energy and levels aren't settled. Whether a charge more positive than +1 is stable isn't known, since that turns on an energy that this method can't give.", "These numbers aren't settled, and are only for information. With the Fermi level at the valence-band top, the formation energy came out at 0.68 eV at a charge of +3 and 0.95 eV at +2. Counted from the valence-band top, the runs put the level (+3/+1) at 0.09 eV and the level (+1/0) at 0.29 eV.", "With the Fermi level less than 0.09 eV below the conduction-band bottom its energy is below zero, so it would form until it had pushed the Fermi level back.", "The charges 0 and −2 are stable by 0.17 eV at most, which is within this method's error, so they may not all be stable. Only the nearest neighbours are listed, so longer bonds may be left out."]}, "run_times": {"this_property": ["Our DFT code, r²SCAN single point, 2 runs (10 atoms): 8 s (3×3×3 k-mesh) and 29 s (5×5×5 k-mesh) on 4 vCPUs (Intel Xeon 6975P-C).", "Our DFT code, r²SCAN single point with band energies, 2 runs (10 atoms, 3×3×3 k-mesh): 10 s (bands at 26 k-points) and 93 s (bands at 79 k-points) on 4 vCPUs (AMD EPYC).", "Our DFT code, r²SCAN single point with band energies (10 atoms, 3×3×3 k-mesh, bands at 17 k-points): 6 s on 16 vCPUs (Intel Xeon).", "Our DFT code, HSE06 single point with band energies (10 atoms, 45 k-points, bands at 4 k-points): 2.6 min on 16 vCPUs (AMD EPYC).", "Our DFT code, r²SCAN single point with band energies (10 atoms, 4×4×4 k-mesh, bands at 4 k-points): 19 s on 4 vCPUs (AMD EPYC).", "Our DFT code, r²SCAN DFPT Γ-point phonons, permittivity and Born charges with their ground state (10 atoms, 45 k-points, 5×5×5 k-mesh for the density and further k-points of its own for the field's response): 2.6 min on 16 vCPUs (AMD EPYC).", "pydefect, finite-size charge corrections, 38 runs: 2 to 5 s each on 4 vCPUs, summing to 1.7 min.", "Its runs, timed or not, include those on the perfect crystal, and any on an element, but not those behind its hull of competing phases."]}}